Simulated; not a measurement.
{"formula": "Mg2SnO4", "space_group": "Fd-3m", "property": "Seebeck coefficient against doping and temperature", "of": {"carriers": "holes"}, "method": {"name": "Boltzmann equation at a constant relaxation time, on HSE06's bands with spin–orbit coupling, as our own script fitted them to its levels and r²SCAN's", "program": "The DFT code and BoltzTraP2 26.3.1", "known_error": "In our only tests with gaps over 1 eV in r²SCAN, on three oxides and TiCoSb, whose gaps reach 2.2 eV, it fell short of all 14 measured coefficients, typically by a third."}, "notes": ["BoltzTraP2 interpolated the bands from 63 k-points that symmetry leaves distinct, and misses further points near the edges by about 2 meV.", "Each mass is that of one parabolic band with as many holes and the same conductivity or Seebeck coefficient.", "While one sign of carrier conducts, the coefficient depends on how the relaxation time changes with energy, and not on its length. The second set of values has scattering in proportion to the density of states, which in doped crystals missed measurements by more, nearly always falling short, and sometimes had the wrong sign.", "Doping only moves the Fermi level in the static crystal's bands, which is crude at 10²¹ per cm³. Phonon drag and polarons are left out, and whether the crystal can be so doped or so heated isn't calculated.", "The remaining notes are on the crystal's structure and ground state.", "The gap in r²SCAN is typically 20 to 30% too narrow, by our tests."], "caution": "Some of these results are doubtful; see the notes after them.", "values": {"net_doping_per_cm3": [1e+18, 1e+19, 1e+20, 1e+21], "seebeck_coefficient_microvolt_per_K": {"300 K": [724, 526, 330, 149], "600 K": [809, 611, 413, 220], "900 K": [855, 657, 459, 263]}, "seebeck_coefficient_with_scattering_by_density_of_states_microvolt_per_K": {"300 K": [662, 464, 272, 112], "600 K": [758, 560, 363, 175], "900 K": [805, 606, 408, 214]}, "conductivity_over_relaxation_time_1e18_per_ohm_m_s": {"300 K": [0.012, 0.12, 1.2, 12], "600 K": [0.012, 0.12, 1.2, 12], "900 K": [0.011, 0.11, 1.1, 11]}, "fermi_level_below_the_valence_band_top_eV": {"300 K": [-0.15, -0.09, -0.03, 0.05], "600 K": [-0.36, -0.24, -0.12, 0.02], "900 K": [-0.59, -0.41, -0.23, -0.04]}, "conductivity_mass_in_electron_masses": {"300 K": [2.3, 2.3, 2.3, 2.3], "600 K": [2.4, 2.4, 2.4, 2.4], "900 K": [2.6, 2.6, 2.6, 2.7]}, "seebeck_mass_in_electron_masses": {"300 K": [6.0, 6.0, 6.0, 6.1], "600 K": [5.8, 5.8, 5.8, 5.7], "900 K": [5.5, 5.5, 5.5, 5.4]}, "highest_power_factor_over_relaxation_time_1e10_W_per_m_K2_s": {"300 K": 28, "600 K": 57, "900 K": 73}, "doping_at_that_power_factor_per_cm3": {"300 K": 1e+21, "600 K": 1e+21, "900 K": 1e+21}, "seebeck_coefficient_at_that_power_factor_microvolt_per_K": {"300 K": 149, "600 K": 220, "900 K": 263}, "gap_of_these_bands_eV": 3.76}, "structure": {"origin_choice": 2, "cell": {"a": 8.572}, "sites": [["Mg", "16c", 0, 0, 0], ["Sn", "8b", 0.375, 0.375, 0.375], ["O", "32e", 0.2424, 0.2424, 0.2424]], "relaxed_in": "r²SCAN", "starting_structure": "a calculated one from the Alexandria database"}, "ground_state": {"method": "r²SCAN", "program": "dft", "energy_above_hull_meV_per_atom": 37, "magnetic_order": "none"}, "notes_on_the_results": {"notes": ["The bands are r²SCAN's, corrected by a fit to HSE06's own levels at 34 k-points. Near the edges the fit misses a point that is left out of it by about 3 meV, on average.", "The bands have a gap of 3.76 eV, against a gap of 2.72 eV in r²SCAN with spin–orbit coupling.", "Within 0.3 eV of their top, the valence bands have maxima at Γ (one valley, shared by 2 bands) and at Γ (one valley, 0.04 eV lower).", "The highest power factor is sought among the dopings of 10¹⁷ to 10²¹ per cm³ that give the coefficient the carriers' own sign, and leave the Fermi level within 0.5 eV of the gap. At 300, 600 and 900 K it is still rising at one of those limits.", "The remaining notes are on the crystal's structure and ground state.", "The crystal lies 37 meV per atom above another structure of this formula, one from Alexandria in space group P4_122."]}, "run_times": {"this_property": ["r²SCAN+SOC single point with band energies, 2 runs (14 atoms, 4×4×4 k-mesh): 10 s (bands at 16 k-points) and 19 s (bands at 61 k-points) on 16 vCPUs (Intel Xeon).", "r²SCAN+SOC single point with band energies, 2 runs (14 atoms, 4×4×4 k-mesh): 15 s (bands at 4 k-points) and 23 s (bands at 10 k-points) on 4 vCPUs (Intel Xeon).", "Gaussian-process model of a hybrid's correction to the bands, 3 runs: 1 to 2 s each on 4 vCPUs (AMD EPYC), summing to 4 s.", "HSE06+SOC single point with band energies, 2 runs (14 atoms, 3×3×3 k-mesh, light settings): 92 s (bands at 18 k-points) and 93 s (bands at 12 k-points) on 16 vCPUs (Intel Xeon).", "BoltzTraP2, band interpolation and Boltzmann transport (14 atoms, 15 bands, 63 irreducible k-points): 5 s on 4 vCPUs (AMD EPYC).", "BoltzTraP2, band interpolation and search for valleys (14 atoms, 15 bands, 63 irreducible k-points): 2 s on 4 vCPUs (AMD EPYC).", "Together these used 60 vCPU-minutes."]}}